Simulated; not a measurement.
{"formula": "IrSbSe", "space_group": "Pca2_1", "property": "Mössbauer parameters", "of": {"nucleus": "121Sb"}, "method": {"name": "r²SCAN", "program": "dft", "known_error": "In our tests its isomer shifts missed 16 measured ones by 0.5 mm/s on average, and its quadrupole couplings missed 83 measured ones of various elements, three of them Sb's, by 10% in the median."}, "notes": ["The parameters are for atoms at rest. Velocities are for the γ ray of 37.13 keV. The coupling is eQVzz, for the ground level's tabulated quadrupole moment Q of −543 mb (Stone, IAEA, INDC(NDS)-0833, 2021).", "The isomer shift is against InSb, from the density at the nucleus by a straight line that is fitted to the measured shifts of 16 sites. In our tests that line put InSb itself at +0.47 mm/s, and not at zero. How well it ranks similar crystals hasn't been tested.", "Spin–orbit coupling is left out, which can move the gradients at and beside Ir and Sb. In our tests it moved some heavy elements' by next to nothing, and Bi's in Bi₂Se₃ by over half."], "caution": "The crystal's structure or ground state is in some doubt; see the notes after the results.", "structure": {"cell": {"a": 6.232, "b": 6.229, "c": 6.227}, "sites": [["Ir", "4a", 0.0024, 0.2448, 0], ["Sb", "4a", 0.1227, 0.6282, 0.1224], ["Se", "4a", 0.1212, 0.1269, 0.3791]], "relaxed_in": "r²SCAN", "starting_structure": "a calculated one from the Alexandria database"}, "values": {"sites": {"Sb": {"isomer_shift_mm_per_s": 0.48, "quadrupole_coupling_mm_per_s": -16.67, "Vzz_1e21_V_per_m2": 38.0, "asymmetry": 0.04, "Vzz_axis": "towards a neighbouring Se"}}}, "ground_state": {"method": "r²SCAN", "program": "dft", "energy_above_hull_meV_per_atom": 0, "magnetic_order": "none"}, "notes_on_the_results": {"notes": ["By Löwdin's projections, Sb's valence shell holds 1.64 s and 3.11 p electrons, of which the p orbital along the axis of Vzz holds 0.81 electrons, and the two across it 1.15 each on average. These counts move charge from anions to cations, so they compare only between sites with like neighbours, and to about 0.03 electron. In our tests such counts followed large changes of a gradient, but not always those of about 10%. In a few test crystals an s electron was worth about −19 mm/s of shift, and a p electron +1.", "The remaining notes are on the crystal's structure and ground state.", "Without spin–orbit coupling, a narrow gap in r²SCAN of a compound of Sb, Te, Hg or Tl can be too wide as well as too narrow."]}, "run_times": {"this_property": ["r²SCAN single point with electric field gradients (12 atoms, 150 k-points): 24 s on 4 vCPUs (AMD EPYC).", "r²SCAN single point (12 atoms, 150 k-points): 42 s on 4 vCPUs (AMD EPYC).", "Together these used 4.4 vCPU-minutes."]}}